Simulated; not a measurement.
{"formula": "CuZn3O(PO4)2", "space_group": "C2/m", "property": "altermagnetism and spin splitting", "method": {"name": "r²SCAN", "program": "dft", "known_error": "Its classing of a given order agreed with a second analysis for all 137 antiferromagnets in our tests, so it is as sure as the calculated order and structure."}, "notes": ["The remaining notes are on the crystal's structure and ground state.", "r²SCAN can choose the wrong magnetic order, or give one to a crystal that really has none."], "caution": "The crystal's structure or ground state is in some doubt; see the notes after the results.", "structure": {"cell": {"a": 9.785, "b": 7.999, "c": 9.714, "beta": 119.28}, "sites": [["Cu", "4g", 0, 0.1893, 0], ["Zn", "4i", 0.1529, 0, 0.6111], ["Zn", "8j", 0.0115, 0.3044, 0.3317], ["P", "4i", 0.2415, 0, 0.3576], ["P", "4i", 0.2981, 0, 0.9989], ["O", "4h", 0, 0.179, 0.5], ["O", "4i", 0.1416, 0, 0.0055], ["O", "4i", 0.2666, 0, 0.8307], ["O", "4i", 0.3118, 0, 0.5431], ["O", "4i", 0.3821, 0, 0.3289], ["O", "8j", 0.1022, 0.3426, 0.9159], ["O", "8j", 0.1477, 0.1594, 0.2891]], "relaxed_in": "r²SCAN", "starting_structure": "a calculated one from the Materials Project"}, "values": {"is_altermagnet": false, "largest_spin_moment_within_a_sphere_μB": 0.72}, "ground_state": {"method": "r²SCAN", "program": "dft", "energy_above_hull_meV_per_atom": 36, "magnetic_order": "antiferromagnetic"}, "notes_on_the_results": {"notes": ["In the calculated order, spins are opposed in all of the Cu–Cu pairs at 3.03 Å. The real crystal's pattern can be another.", "It isn't an altermagnet, since a translation takes one spin's atoms to the other's, which makes the two spins' bands the same at every k-point. None of the orders that were searched is one.", "The remaining notes are on the crystal's structure and ground state.", "Without a U, the gap in r²SCAN of a compound with moments on an open d shell can be several times too narrow."]}}